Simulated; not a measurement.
{"formula": "TaAs", "space_group": "I4_1md", "property": "a calculation that gave no result", "of": {"calculation": "the Boltzmann equation for a metal", "settings": {"spin-orbit": true, "functional": "PBEsol"}}, "method": {"name": "An attempt at harmonic phonons and their coupling to the electrons by linear response in PBEsol, with spin–orbit coupling, and then at the Boltzmann equation", "program": "our DFT code"}, "caution": "The crystal's structure or ground state is in some doubt; see the notes after the results.", "structure": {"cell": {"a": 3.442, "c": 11.713}, "sites": [["Ta", "4a", 0, 0, 0], ["As", "4a", 0, 0, 0.4174]], "relaxed_in": "r²SCAN", "starting_structure": "a calculated one from the Materials Project"}, "ground_state": {"method": "r²SCAN", "program": "our DFT code", "energy_above_hull_meV_per_atom": 0, "magnetic_order": "none"}, "notes_on_the_results": {"notes": ["No value is given. The calculation couldn't be completed. The run wasn't on the structure given, but on the one to which it relaxes again in PBEsol without spin–orbit coupling.", "The remaining notes are on the crystal's structure and ground state.", "Only estimates put some other structures of this formula higher, so one may still be lower. They rest partly on a stored DFT result in VASP's r²SCAN, shifted by a fit to the scale of our DFT code's r²SCAN, and partly on a structure that a learned potential relaxed, and DFT didn't.", "The ground state's bands, in r²SCAN, touch or overlap only slightly, and that functional can close a real gap."]}, "run_times": {"this_calculation": ["Our DFT code, PBEsol single point (4 atoms, 147 k-points): 1 s on 4 vCPUs (AMD EPYC).", "Our DFT code, PBEsol relaxation, 3 runs (4 atoms): from 7 s (243 k-points, 5 steps) to 56 s (3,087 k-points, 4 steps) on 4 vCPUs, summing to 72 s.", "Our DFT code, PBEsol+SOC DFPT electron–phonon coupling with its ground state, Boltzmann resistivity and Eliashberg equations, stopped by an error, 2 runs (4 atoms): 51 min (675 k-points, 25-point q-mesh) and 53 min (256 k-points, 32-point q-mesh) on 60 vCPUs (AMD EPYC).", "Together these used 104 vCPU-hours."]}}